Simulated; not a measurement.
{"formula": "CsTbS2", "space_group": "P6_3/mmc", "property": "relaxed structure and formation energy", "method": {"name": "r²SCAN+rVV10", "program": "our DFT code", "known_error": "On compounds with a large volume per atom in our tests, it missed measured formation enthalpies by 0.06 eV per atom and volumes by 1.7% on average."}, "notes": ["A learned potential took the relaxation's first steps, and DFT finished it. No distortion of lower symmetry was looked for, except any that an order of spins or orbitals brings, so the crystal may be unstable against one.", "The hull is built from a list of measured and predicted phases of these elements, in the same method. Most of those were relaxed by a learned potential and then loosely by DFT, which in a few left the potential's cell as it was.", "Tb is calculated as trivalent, with its 4f electrons held in the core, so their moment and levels are left out. Its PAW file is pslibrary's, regenerated with an added f projector that was set by agreement with VASP.", "The gap in r²SCAN+rVV10 is usually too narrow, but the 4f levels that are left out, above all Pr's and Tb's, can really lie inside a wide gap, and make the real one narrower still."], "values": {"formation_energy_eV_per_atom": -2.174, "energy_above_hull_meV_per_atom": 0, "band_gap_eV": 2.48, "gap_is_direct": false, "least_direct_gap_eV": 3.05, "density_g_per_cm3": 5.14, "volume_Å3_per_atom": 28.76, "magnetic_order_without_4f_moments": "none", "dimensions_of_bonding": 3, "is_polar": false, "nearest_neighbours_Å": {"Tb–S": 2.78, "Cs–S": 3.45}, "neighbours": {"Cs": "6 S at 3.45 Å [distorted CsS₆ trigonal prism]", "Tb": "6 S at 2.78 Å [TbS₆ octahedron, angles 86 to 94°]", "S": "3 Tb at 2.78 Å and 3 Cs at 3.45 Å"}, "lowest_mixture_of_other_formulas": [{"formula": "CsTb5S8", "space_group": "C2/m", "share_of_atoms": 0.7, "formation_energy_eV_per_atom": -2.334, "structure_is_from": "Alexandria"}, {"formula": "Cs2S", "space_group": "Pnma", "share_of_atoms": 0.3, "formation_energy_eV_per_atom": -1.279, "structure_is_from": "the Materials Project"}], "energy_above_that_mixture_meV_per_atom": -157}, "structure": {"cell": {"a": 4.073, "c": 16.015}, "sites": [["Cs", "2c", "1/3", "2/3", 0.25], ["Tb", "2a", 0, 0, 0], ["S", "4f", "1/3", "2/3", 0.592]], "relaxed_in": "r²SCAN+rVV10", "before_relaxation": {"source": "a calculated one from the Materials Project", "space_group": "P6_3/mmc", "cell": {"a": 4.098, "c": 16.119}, "sites": [["Cs", "2c", "1/3", "2/3", 0.25], ["Tb", "2a", 0, 0, 0], ["S", "4f", "1/3", "2/3", 0.5911]]}}, "notes_on_the_results": {"notes": ["The formation energy is relative to bcc Cs, hcp Tb (with weak ferromagnetic 5d moments in r²SCAN+rVV10; another order or stacking of that metal may lie slightly lower) and orthorhombic S₈.", "Another structure of this formula, one from the Materials Project in space group R-3m, lies 3 meV per atom above the crystal, which counts as a tie, and has nearly the same volume.", "The relaxed crystal is itself among the listed phases, one from the Materials Project, and the Materials Project or the COD lists a sample in its space group.", "Formation energies here have false steps from one lanthanide to the next. The energy above the hull mostly cancels these steps. These calculations overstate the lanthanides' contraction. In our r²SCAN tests against measured cells, insulators' volumes were typically 2% too large with Pr or Nd and 1 to 2% too small with Dy to Tm, against 0.5% too large with Y, La or Lu.", "No moments survive from a start with parallel spins.", "The band gap is indirect, from Γ to M. The least direct gap lies at M."]}, "run_times": {"relaxation_and_ground_state": ["The learned potential PET-OMat, first guess at the structure, which DFT may not use (8 atoms): 10 s on 4 vCPUs (AMD EPYC).", "Our DFT code, r²SCAN+rVV10 single point, 2 runs (8 atoms): 17 s (243 k-points) and 23 s (72 k-points, spin-polarised) on 4 vCPUs.", "Our DFT code, r²SCAN+rVV10 relaxation (8 atoms, 72 k-points, 4 steps): 31 s on 4 vCPUs (AMD EPYC).", "Our DFT code, r²SCAN+rVV10 single point with band energies, 2 runs (8 atoms, 72 k-points): 15 s (bands at 8 k-points) and 21 s (bands at 47 k-points) on 4 vCPUs (AMD EPYC).", "Together these used 7.8 vCPU-minutes."]}}